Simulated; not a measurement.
{"formula": "KSnF3", "space_group": "P-1", "property": "band gap", "method": {"name": "HSE06, without phonons or spin–orbit coupling, but for the values that name the coupling", "program": "dft"}, "notes": ["HSE06's band edges were sought on its k-mesh, at points where the ground state's bands lie at or near their edges, and where its own levels pointed to a narrower gap. So a place that symmetry doesn't fix is usually taken from those bands, and is only rough.", "The change that spin–orbit coupling makes to the gap is from HSE06 made self-consistent with it.", "Coordinates of k are in the reciprocal axes of the conventional cell."], "structure": {"cell": {"a": 7.997, "b": 9.964, "c": 10.246, "alpha": 80.92, "beta": 72.6, "gamma": 73.89}, "sites": [["K", "2i", 0.0451, 0.3815, 0.3612], ["K", "2i", 0.2391, 0.5193, 0.9889], ["K", "2i", 0.244, 0.0102, 0.4895], ["K", "2i", 0.4468, 0.6506, 0.6086], ["Sn", "2i", 0.0378, 0.1215, 0.1449], ["Sn", "2i", 0.2326, 0.248, 0.7454], ["Sn", "2i", 0.2909, 0.7142, 0.257], ["Sn", "2i", 0.4736, 0.8557, 0.8701], ["F", "2i", 0.0508, 0.6343, 0.2341], ["F", "2i", 0.0623, 0.324, 0.0792], ["F", "2i", 0.0877, 0.8633, 0.3602], ["F", "2i", 0.1119, 0.8131, 0.6665], ["F", "2i", 0.2297, 0.778, 0.8951], ["F", "2i", 0.2413, 0.2743, 0.5429], ["F", "2i", 0.2444, 0.1389, 0.2463], ["F", "2i", 0.2632, 0.5767, 0.4273], ["F", "2i", 0.2671, 0.4455, 0.7401], ["F", "2i", 0.42, 0.3545, 0.1663], ["F", "2i", 0.4541, 0.7856, 0.3582], ["F", "2i", 0.4463, 0.9056, 0.6745]], "relaxed_in": "r²SCAN", "starting_structure": "a measured one from the Crystallography Open Database"}, "values": {"band_gap_eV": 4.29, "gap_type": "indirect", "valence_top_at": "zone-boundary point k = (0, 0.5, 0)", "conduction_bottom_at": "near k = (0.14, 0.14, −0.26)", "least_direct_gap_eV": 4.38, "least_direct_gap_at": "near k = (0.1, 0.33, −0.07)", "band_gap_with_spin_orbit_eV": 4.29, "least_direct_gap_with_spin_orbit_eV": 4.37}, "ground_state": {"method": "r²SCAN", "program": "dft", "energy_above_hull_meV_per_atom": 0, "band_gap_eV": 3.73, "band_gap_with_spin_orbit_eV": 3.72, "magnetic_order": "none"}, "notes_on_the_results": {"on_the_method": {"known_error": "In our tests on ten ionic halides to which it gave 4 to 6 eV, HSE06 was 1.1 to 2.6 eV narrower than the measured band gap."}}, "run_times": {"this_property": ["HSE06 single point with band energies, 2 runs (40 atoms): 38 s (8 k-points, bands at 2 k-points) and 45 s (12 k-points, bands at 8 k-points) on 32 vCPUs (AMD EPYC).", "HSE06+SOC single point with band energies (40 atoms, 8 k-points, bands at 2 k-points): 3.4 min on 32 vCPUs (AMD EPYC).", "Together these used 2.6 vCPU-hours."]}}